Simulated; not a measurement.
{"formula": "La2CuSbS5", "space_group": "Ima2", "property": "orbital make-up of the electronic states", "method": {"name": "r²SCAN, with Löwdin's projections of the states", "program": "our DFT code", "known_error": "In our tests on 61 crystals, our DFT code and VASP agreed within 0.05 eV on a centre and 1 point on a share nine times in ten, but another choice of orbitals often changes a share by 10 to 60% of itself, and typically moves a centre by 0.1 eV, or by 0.3 for an early metal's d and 0.7 for a metal's p."}, "notes": ["Our DFT code projects the states on free atoms' orbitals, made orthogonal by Löwdin's method, and our own script averages over energy, so counts and shares are approximate.", "A shell's centre is the mean energy of the middle 80% of its filled states, over all its element's atoms, and its marks are the means around their 10% and 90% points. Its count includes its share of the bonds, so a formally empty shell has one too.", "Energies are from the valence-band top, and states are counted down to −12 eV, or −17 for La 5d, Sb 5s, Sb 5p and S 3p. A shell may have gaps between its marks, so its centre is a mean and needn't be a level. Weight in a distant band can pull a mark far out, and the centre too.", "The shares of the highest filled and the lowest empty state are means over any states that are degenerate with them. Those within 0.3 eV can differ, since a flatter band nearby can outweigh that state.", "The rest of the states lies in shells that aren't named, such as most elements' outer s, or in no orbital, as between the atoms. Most metals' empty p shells aren't projected on, so their neighbours' counts and shares take in part of that weight.", "The d shell of La is wide enough to take in part of the neighbours' states, so its weight in the filled states can be too high.", "The f shell of La is empty in the free atom, so its count is mixed in from other states, and its weight in the filled states depends much on the projection.", "r²SCAN puts the empty f levels of La too low, so their share of the lowest empty states can be too high.", "These states are calculated without spin–orbit coupling, which would split Sb 5p.", "The remaining notes are on the crystal's structure and ground state.", "r²SCAN puts Cu's and Ag's filled d levels too high, so such a compound's gap is typically 0.6 to 1.1 eV too narrow, and can close."], "values": {"filled_shells": {"La 5d": {"electrons_per_atom": 1.8, "centre_eV": null, "lower_mark_eV": null, "upper_mark_eV": -0.9}, "La 4f": {"electrons_per_atom": 0.2, "centre_eV": -1.55, "lower_mark_eV": -3.8, "upper_mark_eV": -0.2}, "Cu 3d": {"electrons_per_atom": 9.7, "centre_eV": -1.64, "lower_mark_eV": -3.4, "upper_mark_eV": -0.4}, "Sb 5s": {"electrons_per_atom": 1.8, "centre_eV": -8.57, "lower_mark_eV": -13.8, "upper_mark_eV": -1.9}, "Sb 5p": {"electrons_per_atom": 2.4, "centre_eV": null, "lower_mark_eV": null, "upper_mark_eV": -1.1}, "S 3p": {"electrons_per_atom": 4.7, "centre_eV": -2.67, "lower_mark_eV": -5.1, "upper_mark_eV": -0.7}}, "shares_within_0.3_eV_of_the_valence_band_top_percent": {"S 3p": 51, "Cu 3d": 36, "La 5d": 4, "La 4f": 3, "Sb 5p": 2, "Sb 5s": 1, "the rest": 4}, "shares_within_0.3_eV_of_the_conduction_band_bottom_percent": {"Sb 5p": 28, "La 5d": 19, "S 3p": 18, "La 4f": 16, "Sb 5s": 4, "Cu 3d": 1, "the rest": 14}, "shares_of_the_highest_filled_state_percent": {"S 3p": 63, "Cu 3d": 27, "La 4f": 4, "La 5d": 2, "the rest": 4}, "shares_of_the_lowest_empty_state_percent": {"Sb 5p": 33, "S 3p": 17, "La 5d": 14, "La 4f": 12, "Sb 5s": 5, "Cu 3d": 1, "the rest": 16}}, "structure": {"cell": {"a": 13.3, "b": 7.602, "c": 7.71}, "sites": [["La", "4a", 0, 0, 0], ["La", "4b", 0.25, 0.137, 0.3873], ["Cu", "4a", 0, 0, 0.5356], ["Sb", "4b", 0.25, 0.6764, 0.2223], ["S", "4b", 0.25, 0.5107, 0.4996], ["S", "8c", 0.1019, 0.6574, 0.8328], ["S", "8c", 0.1044, 0.1814, 0.672]], "relaxed_in": "r²SCAN", "starting_structure": "a calculated one from the Materials Project"}, "ground_state": {"method": "r²SCAN", "program": "our DFT code", "energy_above_hull_meV_per_atom": 2, "magnetic_order": "none"}, "notes_on_the_results": {"notes": ["Part of La 5d lies far down, among the s bands, which pull its lower mark down to −12.3 eV, and can pull its centre too, which comes out at −3.79 eV, so neither is given as a value.", "Part of Sb 5p lies far down, among the s bands, which pull its lower mark down to −12.8 eV, and can pull its centre too, which comes out at −4.85 eV, so neither is given as a value."]}, "run_times": {"this_property": ["Our DFT code, r²SCAN single point with density of states (18 atoms, 4×4×4 k-mesh, 9×9×9 k-mesh for the density of states): 1.7 min on 16 vCPUs (Intel Xeon)."]}}